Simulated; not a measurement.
{"formula": "YPt2Sn", "space_group": "P2_1/m", "property": "electric field gradients and quadrupole couplings", "method": {"name": "r²SCAN", "program": "dft", "known_error": "These runs use's own PAW data, which differ from the ground state's."}, "notes": ["The gradients are for atoms at rest. Vzz is the tensor's principal value of largest size. A site's number counts its element's sites in the structure's order.", "Spin–orbit coupling is left out, which can move the gradients at and beside Pt and Sn. In our tests it moved some heavy elements' by next to nothing, and Bi's in Bi₂Se₃ by over half."], "caution": "Some of these results are doubtful; see the notes after them.", "structure": {"cell": {"a": 5.745, "b": 4.33, "c": 7.056, "beta": 112.62}, "sites": [["Y", "2e", 0.2283, 0.25, 0.4299], ["Pt", "2e", 0.6603, 0.25, 0.2532], ["Pt", "2e", 0.6753, 0.25, 0.8246], ["Sn", "2e", 0.1794, 0.25, 0.9026]], "relaxed_in": "r²SCAN", "starting_structure": "a calculated one from the Alexandria database"}, "values": {"sites": {"Y": {"Vzz_1e21_V_per_m2": 0.74, "asymmetry": 0.59}, "Pt1": {"Vzz_1e21_V_per_m2": 17.9, "asymmetry": 0.13, "Vzz_axis": "at 67° to its shortest bond (to Sn)"}, "Pt2": {"Vzz_1e21_V_per_m2": 15.9, "asymmetry": 0.74, "Vzz_axis": "at 78° to its shortest bond (to Sn)"}, "Sn": {"Vzz_1e21_V_per_m2": -5.7, "asymmetry": 0.75}}}, "ground_state": {"method": "r²SCAN", "program": "dft", "energy_above_hull_meV_per_atom": 31, "magnetic_order": "none"}, "notes_on_the_results": {"notes": ["By Löwdin's projections in the DFT code, Pt1's d orbitals hold 9.06 electrons, and dxy + dx²−y² − (dxz + dyz)/2 − dz² is −0.09, with z along the axis of Vzz; Pt2's d orbitals hold 9.06 electrons, and dxy + dx²−y² − (dxz + dyz)/2 − dz² is −0.04, with z along the axis of Vzz. These counts move charge from anions to cations, so they compare only between sites with like neighbours, and to about 0.03 electron. A positive imbalance makes Vzz more positive, but uneven p orbitals, which aren't counted, often outweigh it.", "The gradient at Pt1 and Pt2 is what is left of large parts that cancel.", "At Y and Sn, a coarser mesh of k-points may change the gradient by up to a quarter, or by 0.04 × 10²¹ V/m² where it is small.", "We haven't compared a gradient at Pt1 and Pt2 with measurement, so the known error doesn't cover it.", "The remaining notes are on the crystal's structure and ground state.", "The crystal lies 31 meV per atom above another structure of this formula, one from the Materials Project in space group P6_3/mmc."]}, "run_times": {"this_property": ["r²SCAN single point with electric field gradients (8 atoms, 2,496 k-points): 50 s on 16 vCPUs (Intel Xeon).", "r²SCAN single point with electric field gradients on a coarser k-mesh as a check (8 atoms, 1,188 k-points): 98 s on 4 vCPUs (Intel Xeon).", "r²SCAN single point (8 atoms, 560 k-points): 9 s on 16 vCPUs (AMD EPYC).", "Together these used 22 vCPU-minutes."]}}